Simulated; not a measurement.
{"formula": "MoCo2B4", "space_group": "Immm", "property": "Bader charges", "method": {"name": "r²SCAN, with Bader's analysis of the density", "program": "our DFT code", "known_error": "In our tests on over 100 crystals, our DFT code's and VASP's mean charges of an element differed by 0.01 e in the median, and by about 0.3 e at most, in perchlorates, where our DFT code's match a calculation with all the electrons."}, "notes": ["Sites are numbered by element in the order of the structure's list, and are given only where an element's atoms differ by 0.05 e or more.", "A Bader charge is not an oxidation state: in a salt it's usually smaller, and in an alloy it also counts how the atoms share the space.", "Our own script averages the atoms' charges, and gives any maximum of the density on a bond between two like atoms of a non-metal or metalloid to those atoms.", "Electrons between the atoms, as in an electride, count as an atom's unless the density has a maximum there.", "The remaining notes are on the crystal's structure and ground state.", "r²SCAN puts the magnetic metals Cr, Fe and Co too low in energy beside many of their compounds, so one that has been made can seem unstable, most of all where that element is among its competing phases."], "values": {"mean_charges_e": {"Mo": 1.1, "Co": 0.26, "B": -0.4}, "charges_of_unlike_sites_e": {"B1": -0.57, "B2": -0.24}, "mean_basin_volumes_Å3": {"Mo": 10.8, "Co": 9.1, "B": 6.9}}, "structure": {"cell": {"a": 3.013, "b": 3.044, "c": 12.366}, "sites": [["Mo", "2a", 0, 0, 0], ["Co", "4j", 0.5, 0, 0.1855], ["B", "4i", 0, 0, 0.425], ["B", "4j", 0.5, 0, 0.3477]], "relaxed_in": "r²SCAN", "starting_structure": "a calculated one from the Materials Project"}, "ground_state": {"method": "r²SCAN", "program": "our DFT code", "energy_above_hull_meV_per_atom": 12, "magnetic_order": "none"}, "run_times": {"this_property": ["Our DFT code, r²SCAN single point with Bader charges (7 atoms, 1,600 k-points): 26 s on 4 vCPUs (AMD EPYC)."]}}